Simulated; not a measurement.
{"material": "KNbO₃/Sr₀.₅Pb₀.₅HfO₃ on Sr₀.₅Pb₀.₅HfO₃(001)", "family": "junctions of perovskite oxides", "design": {"substrate": "Sr0.5Pb0.5HfO3", "face": "001", "first": "KNbO3", "second": "Sr0.5Pb0.5HfO3"}, "junction": "KNbO₃/Sr₀.₅Pb₀.₅HfO₃ on Sr₀.₅Pb₀.₅HfO₃(001)", "structure": "perovskite", "substrate": "Sr₀.₅Pb₀.₅HfO₃", "face": "(001)", "method": {"program": "dft", "version": "0.2.0 for most permittivities and relaxations of superlattices", "settings": "PAW at 520 eV. Each layer is relaxed in r²SCAN as a strained bulk crystal. Its band edges are those of a dielectric-dependent hybrid, which is PBE0 with its share of exact exchange set once to the inverse of the layer's electronic permittivity in r²SCAN. r²SCAN adds the shifts from a finer k-mesh and from spin–orbit coupling. The potentials at the atoms of an r²SCAN superlattice line up the two layers, whose middles are held while the interfaces relax, and the barriers are the mean of its two interfaces'."}, "check_against_measurements": {"summary": "The barrier for holes was compared with five measured junctions (Schafranek et al., 2011; Treske et al., 2015; Baniecki et al., 2017; Kim et al., 2019; Hoffmann et al., 2026), which are too few for a verdict. Two of the five are photoemission values that their authors think 0.3 and 0.4 eV too small, and two more junctions were left out since laboratories disagree. Its mean error was 0.58 eV in a value, more than the measured values' mean size of 0.34 eV, and 0.43 eV in a change between two junctions, which beats predicting no change (0.73 eV) only through one of the five. Two barriers calculated as 1.1 eV were measured as 0.16 and 0.30 eV, and one calculated as −0.54 eV as 0.15 eV. HSE06, which hadn't been chosen beforehand, did better on the same five, with 0.37 eV in a value and 0.16 eV in a change. The barrier for electrons did worse than predicting no change, with a mean error of 1.2 eV on six junctions, whose values were derived from valence offsets and gaps, or from tunnelling fits that their authors call underestimates (Kim et al., 2017 and 2019; Cho et al., 2021). Alloys and the gaps are unchecked.", "properties": {"barrier for holes": {"bar": "missed, with too few cases, an error in a change of 0.43 eV, against a bar of 0.35 and 0.73 for predicting no change, and an error in a value of 0.58 eV, against a bar of 0.17", "least_change_taken_as_resolved": "0.75 eV"}}, "failed": {"barrier for electrons": "an error in a change of 0.83 eV, against a bar of 0.13 and 0.27 for predicting no change"}}, "warnings": "An alloy is one small ordered cell, the interfaces are undoped, and the atoms don't vibrate. Whether a layer could be grown, or would relax its strain, separate or take another structure, is untested. Each bulk layer keeps a centre of inversion, so a ferroelectric is calculated unpolarised. The superlattice's free planes can polarise. In five junctions with a titanate, barring their moves in the plane changed the r²SCAN line-up by up to 0.05 eV. Relaxed in the DFT code's r²SCAN, eleven alloys' lattice constants lay from 0.1% below to 0.8% above the interpolated ones, so an alloy's strains can be out by that much. Two B cations in equal amounts are in rock-salt order, whose gap may be far from a random alloy's. The layers share an AO plane at one interface and a BO₂ plane at the other, and the barriers are the mean of the two. Those planes leave no charge even where the cations' valences differ, so any electron gas is left out.", "definitions": "The barrier for electrons is the second layer's conduction edge less the first's, and that for holes is the first's valence edge less the second's. Of the four methods, the last is the result, and the only one that the check against measurements speaks of. The substrate only sets the lattice in the plane. Strain is positive under tension, against a lattice that in an alloy is interpolated linearly between calculated ones.", "barriers_from_the_first_layer_into_the_second_eV": {"r²SCAN": {"electrons": 2.529, "holes": -0.455}, "HSE06": {"electrons": 2.521, "holes": -0.694}, "dielectric-dependent hybrid": {"electrons": 2.583, "holes": -0.462}, "that hybrid with spin–orbit coupling": {"electrons": 2.042, "holes": -0.467}}, "calculated_alignment": "staggered (type II)", "layers": [{"material": "KNbO₃", "is_an_ordered_model_of_an_alloy": false, "strains_along_the_cell_vectors_in_the_plane_percent": [2.57, 2.57], "principal_strains_in_the_plane_percent": [2.57, 2.57], "strain_along_the_growth_percent": -0.91, "mean_bonds_A": {"Nb–O": 2.026}, "mean_B_O_B_angles_degrees": {"in the plane": 180.0, "across the plane": 180.0}, "electronic_permittivity_r2scan": 5.89, "share_of_exact_exchange": 0.17, "orbitals_of_the_edges_r2scan": {"valence": {"O 2p": 1.0}, "conduction": {"Nb 4d": 1.0}}, "gap_eV": {"r²SCAN": 1.786, "HSE06": 2.648, "dielectric-dependent hybrid": 2.731, "that hybrid with spin–orbit coupling": 2.697}, "structure_before_relaxing_A": {"symbols": ["O", "O", "O", "O", "O", "O", "O", "O", "O", "O", "O", "O", "Nb", "Nb", "Nb", "Nb", "K", "K", "K", "K"], "cell": [[5.797, 0.0, 0.0], [0.0, 5.797, 0.0], [0.0, 0.0, 7.871451]], "positions": [[1.304325, 1.594175, -0.196814], [4.202825, 1.304325, 0.196814], [1.594175, 4.492675, -0.196814], [4.492675, 4.202825, 0.196814], [0.289809, 0.0, 1.967863], [2.608691, 2.8985, 1.967863], [1.304325, 1.594175, 4.13254], [4.202825, 1.304325, 3.738911], [1.594175, 4.492675, 4.13254], [4.492675, 4.202825, 3.738911], [-0.289809, 0.0, 5.903588], [3.188309, 2.8985, 5.903588], [0.0, 0.0, 0.0], [2.8985, 2.8985, 0.0], [0.0, 0.0, 3.935725], [2.8985, 2.8985, 3.935725], [2.8985, 0.0, 1.967863], [0.0, 2.8985, 1.967863], [2.8985, 0.0, 5.903588], [0.0, 2.8985, 5.903588]]}, "structure_after_relaxing_A": {"symbols": ["O", "O", "O", "O", "O", "O", "O", "O", "O", "O", "O", "O", "Nb", "Nb", "Nb", "Nb", "K", "K", "K", "K"], "cell": [[5.797, 0.0, 0.0], [0.0, 5.797, 0.0], [0.0, 0.0, 7.919434]], "positions": [[1.449253, 1.449247, 7.919443], [4.347753, 1.449253, -9e-06], [1.449247, 4.347747, 7.919443], [4.347747, 4.347753, -9e-06], [-6e-06, -5.5e-05, 1.979859], [2.898506, 2.898445, 1.979859], [1.449253, 1.449247, 3.959709], [4.347753, 1.449253, 3.959726], [1.449247, 4.347747, 3.959709], [4.347747, 4.347753, 3.959726], [5.797006, 5.5e-05, 5.939576], [2.898494, 2.898555, 5.939576], [0.0, 0.0, 0.0], [2.8985, 2.8985, 0.0], [0.0, 0.0, 3.959717], [2.8985, 2.8985, 3.959717], [2.898486, -7.6e-05, 1.979859], [1.4e-05, 2.898424, 1.979859], [2.898514, 7.6e-05, 5.939576], [-1.4e-05, 2.898576, 5.939576]]}}, {"material": "Sr₀.₅Pb₀.₅HfO₃", "is_an_ordered_model_of_an_alloy": true, "strains_along_the_cell_vectors_in_the_plane_percent": [0.0, 0.0], "principal_strains_in_the_plane_percent": [0.0, 0.0], "strain_along_the_growth_percent": -0.05, "mean_bonds_A": {"Hf–O": 2.086}, "mean_B_O_B_angles_degrees": {"in the plane": 158.7, "across the plane": 158.4}, "electronic_permittivity_r2scan": 4.86, "share_of_exact_exchange": 0.206, "orbitals_of_the_edges_r2scan": {"valence": {"O 2p": 0.768, "Pb 6s": 0.224}, "conduction": {"O 2s": 0.108, "O 2p": 0.122, "Hf 5s": 0.006, "Hf 6s": 0.013, "Hf 5d": 0.086, "Sr 5s": 0.081, "Pb 6p": 0.578}}, "gap_eV": {"r²SCAN": 3.861, "HSE06": 4.475, "dielectric-dependent hybrid": 4.852, "that hybrid with spin–orbit coupling": 4.271}, "structure_before_relaxing_A": {"symbols": ["O", "O", "O", "O", "O", "O", "O", "O", "O", "O", "O", "O", "Hf", "Hf", "Hf", "Hf", "Sr", "Pb", "Sr", "Pb"], "cell": [[5.797, 0.0, 0.0], [0.0, 5.797, 0.0], [0.0, 0.0, 8.198]], "positions": [[1.304325, 1.594175, -0.204955], [4.202825, 1.304325, 0.204955], [1.594175, 4.492675, -0.204955], [4.492675, 4.202825, 0.204955], [0.289843, 0.0, 2.0495], [2.608657, 2.8985, 2.0495], [1.304325, 1.594175, 4.303955], [4.202825, 1.304325, 3.894045], [1.594175, 4.492675, 4.303955], [4.492675, 4.202825, 3.894045], [-0.289843, 0.0, 6.1485], [3.188343, 2.8985, 6.1485], [0.0, 0.0, 0.0], [2.8985, 2.8985, 0.0], [0.0, 0.0, 4.099], [2.8985, 2.8985, 4.099], [2.8985, 0.0, 2.0495], [0.0, 2.8985, 2.0495], [2.8985, 0.0, 6.1485], [0.0, 2.8985, 6.1485]]}, "structure_after_relaxing_A": {"symbols": ["O", "O", "O", "O", "O", "O", "O", "O", "O", "O", "O", "O", "Hf", "Hf", "Hf", "Hf", "Sr", "Pb", "Sr", "Pb"], "cell": [[5.797, 0.0, 0.0], [0.0, 5.797, 0.0], [0.0, 0.0, 8.193781]], "positions": [[1.29535, 1.6045, 7.865291], [4.149808, 1.253161, 0.254018], [1.647192, 4.543839, 7.939763], [4.50165, 4.1925, 0.32849], [0.390704, 0.072312, 2.048445], [2.514724, 2.939363, 2.048445], [1.29535, 1.6045, 4.425381], [4.149808, 1.253161, 3.842872], [1.647192, 4.543839, 4.350909], [4.50165, 4.1925, 3.7684], [5.406296, -0.072312, 6.145336], [3.282276, 2.857637, 6.145336], [0.0, -0.0, 0.0], [2.8985, 2.8985, 0.0], [0.0, -0.0, 4.096891], [2.8985, 2.8985, 4.096891], [2.922827, -0.126492, 2.048445], [-0.047372, 2.822474, 2.048445], [2.874173, 0.126492, 6.145336], [0.047372, 2.974526, 6.145336]]}}], "superlattice": {"thicknesses_A": {"KNbO₃": 21.8, "Sr₀.₅Pb₀.₅HfO₃": 26.6}, "atoms_held": [1, 3, 6, 8, 11, 14, 17, 20, 23, 26, 29, 31, 34, 36, 39, 42, 45, 48, 51, 53, 56, 59, 63, 66, 70, 73, 76, 79, 82, 85, 89, 92, 95, 98, 102, 105, 108, 111, 115, 118], "structure_before_relaxing_A": {"symbols": ["O", "O", "O", "O", "O", "O", "O", "O", "O", "O", "O", "O", "O", "O", "O", "O", "O", "O", "O", "O", "O", "O", "O", "O", "O", "O", "O", "O", "O", "O", "O", "O", "O", "Nb", "Nb", "Nb", "Nb", "Nb", "Nb", "Nb", "Nb", "Nb", "Nb", "Nb", "K", "K", "K", "K", "K", "K", "K", "K", "K", "K", "K", "O", "O", "O", "O", "O", "O", "O", "O", "O", "O", "O", "O", "O", "O", "O", "O", "O", "O", "O", "O", "O", "O", "O", "O", "O", "O", "O", "O", "O", "O", "O", "O", "O", "O", "O", "O", "O", "O", "O", "Hf", "Hf", "Hf", "Hf", "Hf", "Hf", "Hf", "Hf", "Hf", "Hf", "Hf", "Hf", "Hf", "Sr", "Sr", "Sr", "Pb", "Pb", "Pb", "Sr", "Sr", "Sr", "Sr", "Pb", "Pb", "Pb"], "cell": [[5.797, 0.0, 0.0], [0.0, 5.797, 0.0], [0.0, 0.0, 48.408232]], "positions": [[1.449253, 1.449247, 9e-06], [1.449253, 1.449247, 7.919443], [1.449253, 1.449247, 15.838877], [4.347753, 1.449253, 7.919425], [4.347753, 1.449253, 15.838859], [1.449247, 4.347747, 9e-06], [1.449247, 4.347747, 7.919443], [1.449247, 4.347747, 15.838877], [4.347747, 4.347753, 7.919425], [4.347747, 4.347753, 15.838859], [5.796994, 5.796945, 1.979859], [5.796994, 5.796945, 9.899293], [5.796994, 5.796945, 17.818727], [2.898506, 2.898445, 1.979859], [2.898506, 2.898445, 9.899293], [2.898506, 2.898445, 17.818727], [1.449253, 1.449247, 3.959709], [1.449253, 1.449247, 11.879143], [1.449253, 1.449247, 19.798577], [4.347753, 1.449253, 3.959726], [4.347753, 1.449253, 11.87916], [4.347753, 1.449253, 19.798594], [1.449247, 4.347747, 3.959709], [1.449247, 4.347747, 11.879143], [1.449247, 4.347747, 19.798577], [4.347747, 4.347753, 3.959726], [4.347747, 4.347753, 11.87916], [4.347747, 4.347753, 19.798594], [6e-06, 5.5e-05, 5.939576], [6e-06, 5.5e-05, 13.85901], [2.898494, 2.898555, 5.939576], [2.898494, 2.898555, 13.85901], [2.898494, 2.898555, 21.778444], [-0.0, -0.0, -0.0], [-0.0, -0.0, 7.919434], [-0.0, -0.0, 15.838868], [2.8985, 2.8985, 7.919434], [2.8985, 2.8985, 15.838868], [-0.0, -0.0, 3.959717], [-0.0, -0.0, 11.879151], [-0.0, -0.0, 19.798585], [2.8985, 2.8985, 3.959717], [2.8985, 2.8985, 11.879151], [2.8985, 2.8985, 19.798585], [2.898486, 5.796924, 1.979859], [2.898486, 5.796924, 9.899293], [2.898486, 5.796924, 17.818727], [1.4e-05, 2.898424, 1.979859], [1.4e-05, 2.898424, 9.899293], [1.4e-05, 2.898424, 17.818727], [2.898514, 7.6e-05, 5.939576], [2.898514, 7.6e-05, 13.85901], [5.796986, 2.898576, 5.939576], [5.796986, 2.898576, 13.85901], [5.796986, 2.898576, 21.778444], [1.29535, 1.6045, 23.498399], [1.29535, 1.6045, 31.69218], [1.29535, 1.6045, 39.885961], [4.149808, 1.253161, 24.080907], [4.149808, 1.253161, 32.274688], [4.149808, 1.253161, 40.468469], [4.149808, 1.253161, 0.254018], [1.647192, 4.543839, 23.572871], [1.647192, 4.543839, 31.766652], [1.647192, 4.543839, 39.960433], [4.50165, 4.1925, 24.155379], [4.50165, 4.1925, 32.34916], [4.50165, 4.1925, 40.542941], [4.50165, 4.1925, 0.32849], [0.390704, 0.072312, 25.875334], [0.390704, 0.072312, 34.069115], [0.390704, 0.072312, 42.262896], [2.514724, 2.939363, 25.875334], [2.514724, 2.939363, 34.069115], [2.514724, 2.939363, 42.262896], [1.29535, 1.6045, 28.25227], [1.29535, 1.6045, 36.446051], [1.29535, 1.6045, 44.639832], [4.149808, 1.253161, 27.669761], [4.149808, 1.253161, 35.863542], [4.149808, 1.253161, 44.057323], [1.647192, 4.543839, 28.177798], [1.647192, 4.543839, 36.371579], [1.647192, 4.543839, 44.56536], [4.50165, 4.1925, 27.595289], [4.50165, 4.1925, 35.78907], [4.50165, 4.1925, 43.982851], [5.406296, 5.724688, 21.778444], [5.406296, 5.724688, 29.972225], [5.406296, 5.724688, 38.166006], [5.406296, 5.724688, 46.359787], [3.282276, 2.857637, 29.972225], [3.282276, 2.857637, 38.166006], [3.282276, 2.857637, 46.359787], [-0.0, -0.0, 23.826889], [-0.0, -0.0, 32.02067], [-0.0, -0.0, 40.214451], [2.8985, 2.8985, 23.826889], [2.8985, 2.8985, 32.02067], [2.8985, 2.8985, 40.214451], [2.8985, 2.8985, -0.0], [-0.0, -0.0, 27.92378], [-0.0, -0.0, 36.117561], [-0.0, -0.0, 44.311342], [2.8985, 2.8985, 27.92378], [2.8985, 2.8985, 36.117561], [2.8985, 2.8985, 44.311342], [2.922827, 5.670508, 25.875334], [2.922827, 5.670508, 34.069115], [2.922827, 5.670508, 42.262896], [5.749628, 2.822474, 25.875334], [5.749628, 2.822474, 34.069115], [5.749628, 2.822474, 42.262896], [2.874173, 0.126492, 21.778444], [2.874173, 0.126492, 29.972225], [2.874173, 0.126492, 38.166006], [2.874173, 0.126492, 46.359787], [0.047372, 2.974526, 29.972225], [0.047372, 2.974526, 38.166006], [0.047372, 2.974526, 46.359787]]}, "structure_after_relaxing_A": {"symbols": ["O", "O", "O", "O", "O", "O", "O", "O", "O", "O", "O", "O", "O", "O", "O", "O", "O", "O", "O", "O", "O", "O", "O", "O", "O", "O", "O", "O", "O", "O", "O", "O", "O", "Nb", "Nb", "Nb", "Nb", "Nb", "Nb", "Nb", "Nb", "Nb", "Nb", "Nb", "K", "K", "K", "K", "K", "K", "K", "K", "K", "K", "K", "O", "O", "O", "O", "O", "O", "O", "O", "O", "O", "O", "O", "O", "O", "O", "O", "O", "O", "O", "O", "O", "O", "O", "O", "O", "O", "O", "O", "O", "O", "O", "O", "O", "O", "O", "O", "O", "O", "O", "Hf", "Hf", "Hf", "Hf", "Hf", "Hf", "Hf", "Hf", "Hf", "Hf", "Hf", "Hf", "Hf", "Sr", "Sr", "Sr", "Pb", "Pb", "Pb", "Sr", "Sr", "Sr", "Sr", "Pb", "Pb", "Pb"], "cell": [[5.797, 0.0, 0.0], [0.0, 5.797, 0.0], [0.0, 0.0, 48.408232]], "positions": [[1.426501, 1.384696, -0.212123], [1.449253, 1.449247, 7.919443], [1.413147, 1.41493, 15.831026], [4.347753, 1.449253, 7.919425], [4.314639, 1.483402, 15.852837], [1.450398, 4.397745, -0.223921], [1.449247, 4.347747, 7.919443], [1.41366, 4.381958, 15.830039], [4.347747, 4.347753, 7.919425], [4.314358, 4.314396, 15.852244], [5.848238, 5.796937, 1.95822], [5.796994, 5.796945, 9.899293], [5.781109, 5.794151, 17.824646], [2.795046, 2.886601, 2.042185], [2.898506, 2.898445, 9.899293], [2.802054, 2.8984, 17.803696], [1.41745, 1.410086, 3.995467], [1.449253, 1.449247, 11.879143], [1.453028, 1.390808, 19.885563], [4.329909, 1.478433, 3.951216], [4.347753, 1.449253, 11.87916], [4.315534, 1.469454, 19.736704], [1.417755, 4.38821, 3.99211], [1.449247, 4.347747, 11.879143], [1.448877, 4.40237, 19.880181], [4.326831, 4.319671, 3.947958], [4.347747, 4.347753, 11.87916], [4.301022, 4.346319, 19.748591], [-0.035786, -0.001146, 5.945897], [6e-06, 5.5e-05, 13.85901], [2.875037, 2.898377, 5.951979], [2.898494, 2.898555, 13.85901], [3.002215, 2.866572, 21.712968], [-0.028069, 0.062617, 0.006071], [0.0, 0.0, 7.919434], [0.198789, -0.000204, 15.838406], [2.8985, 2.8985, 7.919434], [3.094053, 2.898959, 15.843233], [0.206319, 0.001726, 3.982262], [0.0, 0.0, 11.879151], [0.180722, 0.002645, 19.804578], [3.107923, 2.898226, 3.955813], [2.8985, 2.8985, 11.879151], [3.103335, 2.906328, 19.788519], [2.955468, 5.804325, 1.999385], [2.898486, 5.796924, 9.899293], [2.998783, 5.800449, 17.789109], [0.058378, 2.920414, 1.987605], [1.4e-05, 2.898424, 9.899293], [0.110362, 2.899118, 17.813465], [2.955225, -0.000157, 5.970686], [2.898514, 7.6e-05, 13.85901], [5.850774, 2.899073, 5.972081], [5.796986, 2.898576, 13.85901], [5.863948, 2.930277, 21.80898], [1.385177, 1.527388, 23.672595], [1.29535, 1.6045, 31.69218], [1.307257, 1.585515, 39.911607], [4.185256, 1.253139, 23.948077], [4.149808, 1.253161, 32.274688], [4.134417, 1.237751, 40.457544], [4.365309, 1.376185, 1.7e-05], [1.677062, 4.54318, 23.592808], [1.647192, 4.543839, 31.766652], [1.626378, 4.522997, 39.941673], [4.504762, 4.205418, 24.037356], [4.50165, 4.1925, 32.34916], [4.499483, 4.190434, 40.514641], [4.410144, 4.346814, 0.015863], [0.336365, -0.133004, 25.871559], [0.390704, 0.072312, 34.069115], [0.353651, -0.102925, 42.263658], [2.596727, 2.989463, 25.870258], [2.514724, 2.939363, 34.069115], [2.569282, 2.989208, 42.26207], [1.305374, 1.587573, 28.209761], [1.29535, 1.6045, 36.446051], [1.289983, 1.608716, 44.551905], [4.124464, 1.222555, 27.679012], [4.149808, 1.253161, 35.863542], [4.11621, 1.200073, 44.118004], [1.632287, 4.524336, 28.194114], [1.647192, 4.543839, 36.371579], [1.676025, 4.561204, 44.550363], [4.52411, 4.165904, 27.637599], [4.50165, 4.1925, 35.78907], [4.559625, 4.138079, 44.09183], [5.569007, 5.783874, 21.706329], [5.406661, 5.688291, 29.971247], [5.406296, 5.724688, 38.166006], [5.537713, 5.675739, 46.38022], [3.287078, 2.85416, 29.973113], [3.282276, 2.857637, 38.166006], [3.192727, 2.861831, 46.356844], [0.053492, 0.019129, 23.825513], [0.0, 0.0, 32.02067], [-0.010525, 0.023312, 40.20149], [2.889567, 2.893104, 23.834977], [2.8985, 2.8985, 32.02067], [2.900377, 2.90057, 40.208243], [2.894129, 2.948564, -0.011466], [-0.012137, 0.033846, 27.931186], [0.0, 0.0, 36.117561], [0.017484, 0.046439, 44.304247], [2.901697, 2.904207, 27.927312], [2.8985, 2.8985, 36.117561], [2.875816, 2.888823, 44.312035], [2.912975, 5.718324, 25.819741], [2.922827, 5.670508, 34.069115], [2.909492, 5.686992, 42.271049], [5.75938, 3.058051, 25.835191], [5.749628, 2.822474, 34.069115], [5.765058, 3.028232, 42.276359], [2.988322, 0.05643, 21.823427], [2.867286, 0.133701, 29.965734], [2.874173, 0.126492, 38.166006], [2.889303, 0.091312, 46.39201], [0.038879, 3.038083, 29.952624], [0.047372, 2.974526, 38.166006], [-0.067907, 3.13655, 46.386568]]}}, "run_times": ["r²SCAN relaxation of a strained layer in the DFT code, 4 runs (20 atoms): 17 to 62 s each on 16 vCPUs (AMD EPYC, Intel Xeon).", "r²SCAN bands and permittivity of a strained layer in the DFT code (20 atoms): 452 s on 16 vCPUs (Intel Xeon).", "r²SCAN, HSE06, dielectric-dependent hybrid and spin–orbit levels of a strained layer in the DFT code, 2 runs (20 atoms): 139 to 188 s each on 16 vCPUs (AMD EPYC, Intel Xeon).", "r²SCAN bands and permittivity of a strained layer in the DFT code (20 atoms): 179 s on 16 vCPUs (Intel Xeon).", "r²SCAN relaxation of the superlattice (120 atoms): 1,253 s on 16 vCPUs (Intel Xeon)."]}